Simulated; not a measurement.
{"formula": "LiCuPu2O8", "space_group": "Cmmm", "property": "plasma frequency and Fermi velocity", "method": {"name": "r²SCAN+U (U = 1 eV on Pu)", "program": "The DFT code and BoltzTraP2 26.3.1", "known_error": "In our tests on 28 metals, its plasma frequencies missed the measured ones by 13% in the median and were mostly too high, most of all in the magnets Fe and FeSn, at 1.7 and 2.6 times the measured."}, "notes": ["BoltzTraP2 interpolated the bands from 15979 irreducible k-points. The sums over the Fermi surface are at 300 K, without spin–orbit coupling. The plasma frequency is Drude's, unscreened. All electrons are taken to have one mean free path λ, which isn't calculated. Correlations that make electrons heavier are left out.", "In reality an actinide's 5f bands are much changed by spin–orbit coupling and by correlation, which are left out, so these figures are only a rough guide wherever those bands reach the Fermi level.", "These figures depend on the U, and this method can leave a real Mott insulator metallic.", "These are the figures of the magnetic order that is given, and can change much with that order.", "The remaining notes are on the crystal's structure and ground state.", "r²SCAN+U can choose the wrong magnetic order, or give one to a crystal that really has none."], "caution": "Some of these results are doubtful; see the notes after them.", "structure": {"cell": {"a": 6.39, "b": 6.47, "c": 6.927}, "sites": [["Li", "2a", 0, 0, 0], ["Cu", "2d", 0, 0, 0.5], ["Pu", "4l", 0, 0.5, 0.247], ["O", "4g", 0.3038, 0, 0], ["O", "4h", 0.2929, 0, 0.5], ["O", "8n", 0, 0.2156, 0.2514]], "relaxed_in": "r²SCAN+U (U = 1 eV on Pu)", "starting_structure": "a calculated one from the Alexandria database"}, "values": {"plasma_frequency_eV": 0.98, "rms_fermi_velocity_1e5_m_per_s": 3.5, "resistivity_times_mean_free_path_1e-16_ohm_m2": 197, "lowest_plasma_frequency_eV": 0.03, "highest_plasma_frequency_eV": 1.68, "resistivity_times_mean_free_path_along_best_axis_1e-16_ohm_m2": 67.0, "resistivity_times_mean_free_path_along_worst_axis_1e-16_ohm_m2": null}, "ground_state": {"method": "r²SCAN+U", "program": "dft", "energy_above_hull_meV_per_atom": 155, "magnetic_order": "antiferromagnetic"}, "notes_on_the_results": {"notes": ["The plasma frequency is 1.68 eV along c, 0.19 along a and 0.03 along b, with a root mean square of 0.98. On their own k-mesh, these sums have 0.036 states per eV and atom at the Fermi level.", "The resistivity times λ is 67.0 × 10⁻¹⁶ Ω m² along c, 3300 along a and over 100000 along b, with a harmonic mean of 197. A product of over 999 isn't given as a value, since it is only rough, and the k-mesh's noise can make it far too low.", "A plasma frequency under 0.2 eV may be mostly the k-mesh's noise.", "Its free electrons move almost only along one direction. Such a metal often opens a gap by a Peierls distortion, which needs a larger cell or less symmetry than the relaxation allows.", "In this method it has few carriers, whose number rests on a slight overlap of the bands, so these figures are only rough.", "The remaining notes are on the crystal's structure and ground state.", "The ground state's moments on plutonium are the spins alone, without the orbital moments that spin–orbit coupling brings. The real moments on plutonium, and their order, may be quite different, or they may vanish.", "The crystal comes out as a metal with its U, which suits insulators: a U favours moments, and an order of charges or orbitals that would open a gap can be missed."]}, "run_times": {"this_property": ["r²SCAN+U single point with band energies, 74 runs (24 atoms, 336 k-points, spin-polarised): from 73 s (bands at 54 k-points) to 21 min (bands at 390 k-points) on 16 vCPUs, summing to 8.7 h.", "BoltzTraP2, band interpolation and Boltzmann transport, 5 runs (24 atoms): from 4 s (6 bands, 54 irreducible k-points) to 37 s (8 bands, 2,200 irreducible k-points) on 4 vCPUs, summing to 62 s.", "BoltzTraP2, band interpolation and Boltzmann transport, 2 runs (24 atoms, 8 bands): 3.7 min (5,880 irreducible k-points) and 17 min (15,979 irreducible k-points) on 32 vCPUs (AMD EPYC).", "Together these used 150 vCPU-hours."]}}